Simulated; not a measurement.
{"formula": "ThCoC2", "space_group": "Amm2", "property": "Bader charges", "method": {"name": "r²SCAN, with Bader's analysis of the density", "program": "our DFT code", "known_error": "In our tests on over 100 crystals, our DFT code's and VASP's mean charges of an element differed by 0.01 e in the median, and by about 0.3 e at most, in perchlorates, where our DFT code's match a calculation with all the electrons."}, "notes": ["A Bader charge is not an oxidation state: in a salt it's usually smaller, and in an alloy it also counts how the atoms share the space.", "Our own script averages the atoms' charges, and gives any maximum of the density on a bond between two like atoms of a non-metal or metalloid to those atoms.", "Electrons between the atoms, as in an electride, count as an atom's unless the density has a maximum there.", "The values leave out spin–orbit coupling."], "caution": "The crystal's structure or ground state is in some doubt; see the notes after the results.", "structure": {"cell": {"a": 3.831, "b": 4.512, "c": 6.077}, "sites": [["Th", "2a", 0, 0, 0], ["Co", "2b", 0.5, 0, 0.3959], ["C", "4e", 0.5, 0.1565, 0.6975]], "relaxed_in": "r²SCAN", "starting_structure": "a calculated one from the Materials Project"}, "values": {"mean_charges_e": {"Th": 2.02, "Co": 0.09, "C": -1.05}, "mean_basin_volumes_Å3": {"Th": 19.7, "Co": 12.1, "C": 10.4}}, "ground_state": {"method": "r²SCAN", "program": "our DFT code", "energy_above_hull_meV_per_atom": 0, "magnetic_order": "none"}, "notes_on_the_results": {"notes": ["The remaining notes are on the crystal's structure and ground state.", "Learned potentials relaxed some other structures of this formula and put them higher, and DFT didn't calculate them, so one may still be lower."]}, "run_times": {"this_property": ["Our DFT code, r²SCAN single point with Bader charges (4 atoms, 4,032 k-points): 31 s on 4 vCPUs (AMD EPYC)."]}}